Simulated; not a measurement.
{"formula": "SrLaAsSe", "space_group": "R3m", "property": "spin–orbit splittings at the band edges", "method": {"name": "r²SCAN with spin–orbit coupling", "program": "dft", "known_error": "In our tests on 11 semiconductors with no atom heavier than tellurium, r²SCAN's split-off energies were typically 5% under the measured ones (in Carrier and Wei, arXiv:cond-mat/0403409), while its gaps are usually too narrow, and its spin splittings have had only one test against measurement (Sakano et al., arXiv:1205.3005)."}, "notes": ["The bands, and so the gap, were made self-consistent with spin–orbit coupling, with no atom moved.", "Coordinates of k are in the reciprocal axes of the conventional cell.", "The remaining notes are on the crystal's structure and ground state.", "The gap in r²SCAN+rVV10 is typically 20 to 30% too narrow, by our tests."], "structure": {"cell": {"a": 4.402, "c": 21.583}, "sites": [["Sr", "3a", 0, 0, 0], ["La", "3a", 0, 0, 0.4933], ["As", "3a", 0, 0, 0.753], ["Se", "3a", 0, 0, 0.2456]], "relaxed_in": "r²SCAN+rVV10", "starting_structure": "a calculated one from the Alexandria database"}, "values": {"r²SCAN_gap_without_the_coupling_eV": 1.14, "r²SCAN_gap_with_the_coupling_eV": 1.05, "valence_top_at": "Γ", "conduction_bottom_at": "zone-boundary point k = (0, 0.5, 1)", "valence_split_off_energy_eV": 0.28, "valence_spin_splitting_meV": 0, "valence_spin_splitting_coefficient_α_eV_Å": "under 0.05", "conduction_spin_splitting_meV": 0, "conduction_spin_splitting_coefficient_α_eV_Å": 0.15}, "ground_state": {"method": "r²SCAN+rVV10", "program": "dft", "energy_above_hull_meV_per_atom": 65, "magnetic_order": "none"}, "notes_on_the_results": {"notes": ["Without the coupling, the valence edge at Γ has three levels within 228 meV. With it, the second pair of levels there lies 104 meV lower than the first, and the third 399 meV lower. That fits one threefold level which the crystal field has split, with a split-off energy of 277 meV, though the levels' orbitals weren't examined.", "Without the coupling, the conduction edge isn't a threefold level that lies clear of the other bands, so it gets no split-off energy.", "Spins at the valence edge: the band's two branches lie within 1 meV of each other. Near Γ they have no splitting that is linear in k, or one with a coefficient under 0.05 eV Å.", "Spins at the conduction edge: the band's two branches lie within 1 meV of each other. Near the zone-boundary point k = (0, 0.5, 1) they part by 2αk, with a linear coefficient α of 0.15 eV Å along [1 0 0] and next to nothing across it. The spins keep mostly to one axis, roughly along [1 3 −1]. Their component along it makes up 99% of their squared length, with each direction of k weighted by its splitting squared. The points that are equivalent to it, or nearly, have other axes, and over them all the share is 34%. Rashba's pattern makes up 55% of the spins' squared length, with the same weights."]}, "run_times": {"this_property": ["r²SCAN single point, 2 runs (4 atoms): 5 s (108 k-points) and 9 s (338 k-points) on 4 vCPUs (AMD EPYC).", "r²SCAN single point with band energies, 2 runs (4 atoms, 108 k-points): 5 s (bands at 8 k-points) and 11 s (bands at 69 k-points) on 4 vCPUs (AMD EPYC).", "r²SCAN+SOC single point with band energies (4 atoms, 108 k-points, with a search for the band edges over many further k-points): 13 s on 16 vCPUs (AMD EPYC).", "Together these used 5.5 vCPU-minutes."]}}